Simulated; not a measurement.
{"step": "(CH3)3CNH2* → CH3C(CH2)(CH3)NH2* + H*", "covered_by": "NH*, 8 in the cell, or 7.8 a nm²", "face": "Ir(111)", "about": "Part of a network of reactions for the thermal atomic layer deposition of Ir on itself. The slab was cut from the crystal at rev-vdW-DF2's lattice (a = 3.859 Å), and is 11.1 Å thick, with its lowest 67% of atoms held. In rev-vdW-DF2's tests of this slab with Cl, CO and an adatom, a finer k-mesh than the energies' moved an energy of adsorption by up to 0.02 eV (1.0%), a wider cell (where the site was the same) by 0.05 eV (2.3%), and more held layers by 0.06 eV (2.9%), where the percentages are of those energies' mean size.", "method": "Plane-wave PAW DFT in our DFT code. rev-vdW-DF2 made the structures and vibrations, from starts that learned potentials proposed, and r²SCAN+rVV10, optB88-vdW and RPBE are single points on those structures. optB88-vdW is close kin to rev-vdW-DF2, so their agreement shows little. RPBE has no dispersion, so it binds large fragments too weakly, to the slab and to each other. A star marks what is adsorbed. Energies are electronic, with no zero-point energy unless they say so. PET-MAD ran with D3 dispersion. The slab is Ir96, with its lowest 64 atoms held, in a cell of 1.03 nm² by 30 Å, with a dipole correction. Its k-mesh is 2×2 shifted for structures and 3×3 shifted for energies, which are extrapolated from a Gaussian smearing of 0.2 eV. Each energy had a search for lower electronic states. rev-vdW-DF2's also tested for a magnet, and the other methods have spin only where it found one. In a bond or a structure the slab's atoms are marked (s) and the layer's (l), and z is from the slab's highest atom under the layer alone. Atoms count as bonded within 1.22 times the sum of their covalent radii plus 0.1 Å, and hollows of different stacking aren't told apart. Wavenumbers are with the slab held still, so by the reduced mass the stretch of a bond to one of its atoms is too low, by up to about half where that atom is much the lighter. The layer is held still too, so the stretch of a heavy atom's bond to one of its light atoms can be several times too low. The layer's copies are spectators, and whatever the equation names is added to them. Every structure has that same count, which stay whole on the slab but are arranged anew, and its energy is taken against the layer alone, as its own search arranged it, which needn't be the lowest way. What is added can squeeze the spectators into the rest of a small cell, which can cost more than on a wide face at this coverage. Only a metal atom that is added, bare or in a complex, may bond to spectators, and not if one of its ligands is their like. Any other bond to one counts as another species, and so as another step. Whether such a layer would form, or last at a process's temperature, isn't tested here. Each reactant and product is at its lowest found, in a cell of its own with the whole layer.", "the_layer_alone_in_rev-vdW-DF2": {"copies_by_their_bonds": {"N to 3 Ir": 8}}, "search": "The learned potential PET-MAD began 18 scans and 40 guesses with the bonds half made, tried tops in 112 further arrangements of the spectators, and refined the lowest. DFT tried 3 of its lowest paths, and a lower one may exist. Moves between sites, of the spectators too, are taken to be faster than the step.", "known_errors": ["Against 15 barriers of small molecules on Ru, Rh, Ir and NiAl, derived from measurements (three are those of functionals that match molecular beams, one of them RPBE), the mean absolute error was 0.41 eV (46% of the mean size) in rev-vdW-DF2, 0.50 (55%) in r²SCAN+rVV10, 0.35 (39%) in optB88-vdW and 0.16 (18%) in RPBE. On average rev-vdW-DF2 put the 7 from the gas 0.56 eV (77%) too low, the 5 splittings on the surface 0.29 eV (31%) too low and the 3 recombinations 0.28 eV (22%) too high. In rev-vdW-DF2, 29 differences between them of over 0.2 eV (0.87 on average) were 58% off, and 86% had the right sign. So rev-vdW-DF2 missed our pass mark (0.2 eV and 25%, with differences under 50% off and 85% right in sign). RPBE met it. Trends between faces are barely tested. No measured case had a halogen, a precursor or a large ligand, or was on Mo or a silicide.", "That check is of clean faces. Among spectators only two values were checked, water's binding among O on Ru and CO's barrier to burning among O on Rh (with 0.44 of a layer, against the measured 0.5), and the mean absolute error was 0.18 eV (20% of the mean size) in rev-vdW-DF2, 0.33 (37%) in r²SCAN+rVV10, 0.18 (21%) in optB88-vdW and 0.27 (30%) in RPBE. These are too few for a pass.", "A lower arrangement may exist. A fragment that is no step's reactant has seldom had such a start.", "Of 161 random states and tops on covered faces, a search twice as long from another seed found one lower by over 0.1 eV for 29 (18%), by 1.12 eV at most, and only a higher one for 25. It found one for 1 of the 2 that had none.", "In 14 random cases with no spin in the narrower cells, VASP's r²SCAN+rVV10 gave the saddles' heights over their two ends within 0.008 eV of this program's on average (1.0% of their mean size), and 0.04 eV at worst."], "outcome": "The top is a saddle that was converged on DFT's forces, with a negative curvature along its mode. DFT relaxations from its two sides gave the structures before and after it. Those could stop at 0.05 eV/Å, so either may be a shelf and no true minimum.", "top_above_the_reactants_eV": {"covered": {"rev-vdW-DF2": 1.63, "r²SCAN+rVV10": 1.46, "optB88-vdW": 1.75, "RPBE": 2.32, "range": "0.86 eV, 48% of their mean size (0.29 eV without RPBE)"}, "clean": {"rev-vdW-DF2": 0.63, "r²SCAN+rVV10": 0.56, "optB88-vdW": 0.75, "RPBE": 0.9}}, "top_above_the_free_molecule_eV": {"covered": {"rev-vdW-DF2": 1.0, "r²SCAN+rVV10": 0.74, "optB88-vdW": 1.0, "RPBE": 2.38, "range": "1.64 eV, 128% of their mean size (0.26 eV without RPBE)", "signs": "agree"}, "clean": {"rev-vdW-DF2": -0.94, "r²SCAN+rVV10": -1.27, "optB88-vdW": -0.87, "RPBE": 0.47}}, "rise_of_the_top_from_the_clean_face_eV": {"rev-vdW-DF2": 1.94, "r²SCAN+rVV10": 2.01, "optB88-vdW": 1.86, "RPBE": 1.9, "range": "0.15 eV, 8% of their mean size (0.15 eV without RPBE)", "signs": "agree"}, "rates": {"about": "By transition-state theory, at kT/h over the highest in free energy of the top and the two sides, with no tunnelling, diffusion or count of equivalent paths. Where two fragments meet, a constant is per site, and is to be multiplied by both coverages. The adsorbate's atoms vibrate harmonically on a rigid slab, with imaginary modes and those under 50 cm⁻¹ raised to that, which understates the entropy of what is loosely bound. They leave out the layer's own vibrations and the entropy of its arrangements. The products apart have no energy here, so no rise to them is counted.", "°C": [200, 300, 400], "forward": {"rev-vdW-DF2_zero_point_change_to_the_top_eV": -0.16, "rev-vdW-DF2_prefactor_over_the_top_at_300_°C_per_s": "7.0e+11", "log10_rate_constant_per_s": {"rev-vdW-DF2": [-3.9, -1.1, 0.9], "r²SCAN+rVV10": [-2.1, 0.4, 2.1], "optB88-vdW": [-5.1, -2.1, 0.0], "RPBE": [-11.2, -7.2, -4.3], "range": [9.1, 7.6, 6.4], "range_without_RPBE": [3.0, 2.5, 2.1]}}, "from_the_gas": {"about": "Of an ideal gas that is trapped at every collision, and then either leaves or takes this step, on 15 sites a nm². It assumes a free way to where the path begins, which may be a ready hole in the layer, so the real chance may be orders of magnitude lower.", "collisions_per_site_and_s_at_10_Pa": [9400.0, 8600.0, 7900.0], "log10_chance_per_collision_if_the_way_in_is_free": {"rev-vdW-DF2": [-14.4, -12.6, -11.3], "r²SCAN+rVV10": [-11.7, -10.4, -9.4], "optB88-vdW": [-14.4, -12.6, -11.3], "RPBE": [-29.1, -24.8, -21.7], "range": [17.4, 14.4, 12.3], "range_without_RPBE": [2.7, 2.2, 1.9]}}}, "in_rev-vdW-DF2": {"apart": {"(CH3)3CNH2*": "it lies clear of the slab", "H*": "H to 1 Ir"}, "along_the_path": {"before": {"eV_against_the_top_on_the_structures_mesh": -1.32, "parting_C6–H9_Å": 1.1, "bonded": "it lies clear of the slab"}, "top": {"eV_against_the_top_on_the_structures_mesh": 0.0, "parting_C6–H9_Å": 1.57, "bonded": "C to 1 Ir; H to 1 Ir"}, "after": {"eV_against_the_top_on_the_structures_mesh": -0.3, "parting_C6–H9_Å": 2.24, "bonded": "C to 1 Ir; H to 2 Ir"}}, "at_the_top": {"bonds_to_the_slab_Å": {"C6–Ir(s)": [2.32], "H9–Ir(s)": [1.66]}, "own_bonds_Å": {"C1–C5": 1.53, "C5–C6": 1.55, "C5–C10": 1.54, "C5–N14": 1.47}, "bader_charge_e": -0.08, "bader_charges_e": {"C1": 0.01, "C5": 0.37, "C6": -0.14, "C10": 0.02, "N14": -0.99}, "work_function_eV": {"the_layer_alone": 2.9, "with_it": 3.16}, "wavenumbers_cm-1": "903i 67 78 83 142 159 209 245 300 309 342 369 411 427 476 550 739 778 869 885 918 972 997 1016 1079 1103 1172 1233 1304 1338 1353 1385 1429 1432 1442 1454 1590 1880 2920 2926 2942 2988 2991 3004 3006 3014 3234 3376", "to_the_nearest_spectators_Å": ["H2–H(l) 2.26", "H16–H(l) 2.31", "H15–N(l) 2.61"], "structure_Å": "C1 0.00 0.00 3.59; H2 0.25 -1.07 3.69; H3 0.53 0.40 2.71; H4 0.35 0.54 4.49; C5 -1.51 0.19 3.44; C6 -2.10 -0.68 2.29; H7 -3.19 -0.58 2.30; H8 -1.86 -1.74 2.45; H9 -0.95 -0.36 1.28; C10 -2.20 -0.26 4.74; H11 -2.00 -1.32 4.95; H12 -3.30 -0.14 4.66; H13 -1.84 0.34 5.58; N14 -1.77 1.63 3.27; H15 -1.61 1.88 2.28; H16 -2.77 1.81 3.44; Ir(s) -2.00 -0.40 0.00; H(l) 1.92 -1.31 2.20; H(l) -3.27 3.68 2.19; N(l) 0.61 2.74 1.20"}}, "notes": ["(CH3)3CNH2* is bound differently on the clean face (N to 1 Ir), so the two faces' values are of unlike states."], "run_times": ["a search for a fragment's layers with the learned potential PET-MAD (136 atoms): 1,955 s on 16 vCPUs (AMD EPYC).", "anneals by molecular dynamics, and relaxations with a learned potential, and not DFT (112 atoms): 103 s on one shared H100.", "relaxations with a learned potential, and not DFT (112 atoms): 1 s on one shared H100.", "rev-vdW-DF2 relaxation of a slab in our DFT code, 5 runs (112 atoms): 77 to 98 s each on 16 vCPUs (AMD EPYC).", "rev-vdW-DF2 single point on a slab in our DFT code, with a search for lower electronic states, 4 runs (112 to 128 atoms): 55 to 500 s each on 16 vCPUs (AMD EPYC).", "a search for a fragment's poses with the learned potential PET-MAD (112 atoms): 817 s on 16 vCPUs (AMD EPYC).", "a search for a step's saddles with the learned potential PET-MAD, 2 runs (112 to 128 atoms): 1,161 to 2,067 s each on 16 vCPUs (AMD EPYC, Intel Xeon).", "a search for a fragment's poses among spectators with the learned potential PET-MAD (128 atoms): 811 s on 16 vCPUs (Intel Xeon).", "rev-vdW-DF2 search for a saddle and its ends in our DFT code, with the learned potential PET-MAD choosing the steps (128 atoms): 6,685 s on 16 vCPUs (Intel Xeon).", "r²SCAN+rVV10 single point on a slab in our DFT code, with a search for lower electronic states, 2 runs (112 to 128 atoms): 339 to 451 s each on 16 vCPUs (Intel Xeon).", "optB88-vdW single point on a slab in our DFT code, with a search for lower electronic states, 2 runs (112 to 128 atoms): 114 to 177 s each on 16 vCPUs (AMD EPYC).", "RPBE single point on a slab in our DFT code, with a search for lower electronic states, 2 runs (112 to 128 atoms): 57 to 99 s each on 16 vCPUs (AMD EPYC).", "rev-vdW-DF2 force constants of an adsorbate by finite differences in our DFT code, 3 runs (128 atoms): 1,147 to 3,168 s each on 16 vCPUs (Intel Xeon)."]}